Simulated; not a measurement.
{"material": "amorphous Hf₀.₉Si₀.₁O₁.₄₅N₀.₃₆ on SiGe", "family": "amorphous insulators on silicon, germanium and other cubic channels", "design": {"channel": "SiGe", "host": "Hf", "guest": "Si", "share": 0.1, "nitrogen": 0.2}, "what": "one periodic stack of amorphous Hf₀.₉Si₀.₁O₁.₄₅N₀.₃₆ and SiGe(001), with two interfaces", "formula": "Hf38Ge44N18O73Si48", "method": "A stack is periodic, with two abrupt interfaces on SiGe(001), and has no native oxide, interlayer, hydrogen or fixed charge. The insulator has just enough extra anions to take the electrons of the faces' cut bonds. The channel is an unstrained, ordered cell of eight atoms, and not a random alloy. The insulator was melted and quenched between the faces by the learned potential PET-MAD, with every mass set to 25 u, under restraints that keep the channel whole, its back bonds free of anions, the anions apart and the film unpolarised. Then r²SCAN relaxed it for up to about eight steps at one k-point, with the channel's inner planes held, and lined up the two sides by the potentials at their atoms. The insulator's edges are medians over 6 cells of the glass alone, which PET-MAD quenched and r²SCAN relaxed. They are from PBE0 with 1/ε∞ of exact exchange, in one snapshot of PET-MAD's zero-point and 300 K vibrations. The channel's edges are HSE06's at r²SCAN's lattice, with the valence edge raised as spin–orbit coupling raises r²SCAN's. The code is our DFT code, but for the channel's lattice and spin–orbit shift and the glass's ε∞, which are VASP's.", "check_against_measurements": {"summary": "This method failed its check, against internal photoemission from one group on 12 channels and photoemission from seven groups on silicon. Between channels, a change in the insulator's conduction edge over the channel's valence edge was 0.68 eV off (root mean square), where 0.5 was allowed and predicting no change gives 0.70. A change of insulator was 0.69 eV off for electrons, against 0.64, and 0.87 for holes, against 0.92. Without silica, both were about twice as far off as predicting no change. Against internal photoemission, the conduction edges of insulators other than silica lay 0.5 eV too low on silicon, on average, and 0.5 eV too high on germanium. Barriers for holes were 0.7 eV too high on average, and Al₂O₃'s and HfO₂'s on silicon 0.9 to 2.3 eV too high. Nine of the alloy channels weren't compared, SiGe among them. The channel's gap, which the barrier for electrons subtracts, is unchecked, as are the density, the permittivity and the bonds.", "properties": {}}, "caveats": ["The potential feels no long-range field, and it sets where the ions near the interface end up, and so the interface's dipole. Melting eight pairs again in r²SCAN moved their mean barriers by up to 0.7 eV, and the standard errors leave that out.", "A stack has a gap if r²SCAN gives it over 0.3 eV at its one k-point. The others are averaged in, and the mean is unsound if they are the majority.", "By our own rule, a cell is partly crystallised if its cations' strongest Bragg peak is over half a perfect crystal's. Glassy ones have 0.15 to 0.4 of it, and some lie between.", "The hybrid's gaps of these glasses can miss those of real films by about 2 eV either way. Silica's is 9.9 eV against a measured 8.9 (Afanas'ev and Stesmans, 2000)."], "this_stack": {"electron_barrier_ev": 1.57, "hole_barrier_ev": 2.49, "r2scan_gap_at_one_k_point_ev": 0.748}, "mean_of_all_stacks": {"electron_barrier_ev": 1.6, "hole_barrier_ev": 2.46, "percent_with_a_gap": 90.0}, "partly_crystallised": false, "strongest_bragg_peak_of_the_cations": 0.183, "mean_atom_of_the_channel_faces": {"bonds_to_insulator_anions": 1.938, "bonds_to_insulator_cations": 0.0, "bonds_along_the_face": 0.0, "share_with_under_four_bonds": 0.062}, "largest_force_left_ev_angstrom": 0.15, "quench_ps": 13.8, "structure_from_learned_potential": {"lattice_angstrom": [[11.106, 0.0, 0.0], [0.0, 11.106, 0.0], [0.0, 0.0, 30.257]], "sites_fractional": [["Si", 0.9919, 0.9812, 0.4632], ["Ge", 0.2804, 0.2878, 0.4603], ["Si", 0.0288, 0.5037, 0.4544], ["Ge", 0.2214, 0.7137, 0.4601], ["Si", 0.4932, 0.0048, 0.4626], ["Ge", 0.7031, 0.2114, 0.4555], ["Si", 0.5074, 0.4939, 0.4541], ["Ge", 0.7104, 0.7147, 0.4603], ["Si", 0.1342, 0.3771, 0.4084], ["Ge", 0.3755, 0.1265, 0.4145], ["Si", 0.1159, 0.8677, 0.4153], ["Ge", 0.3799, 0.624, 0.4132], ["Si", 0.6152, 0.3648, 0.4083], ["Ge", 0.8781, 0.1162, 0.4167], ["Si", 0.6087, 0.8714, 0.4162], ["Ge", 0.8769, 0.6185, 0.4158], ["Si", 0.0016, 0.2465, 0.3688], ["Ge", 0.243, 0.998, 0.3699], ["Si", 0.9977, 0.7467, 0.3681], ["Ge", 0.2531, 0.5046, 0.3649], ["Si", 0.4953, 0.243, 0.3648], ["Ge", 0.7445, 0.9957, 0.3697], ["Si", 0.4997, 0.7497, 0.3672], ["Ge", 0.7476, 0.497, 0.3677], ["Si", 0.1223, 0.125, 0.3212], ["Ge", 0.3778, 0.375, 0.3212], ["Si", 0.1223, 0.625, 0.3212], ["Ge", 0.3778, 0.875, 0.3212], ["Si", 0.6223, 0.125, 0.3212], ["Ge", 0.8778, 0.375, 0.3212], ["Si", 0.6223, 0.625, 0.3212], ["Ge", 0.8778, 0.875, 0.3212], ["Si", 0.0027, 0.0, 0.2753], ["Ge", 0.2472, 0.25, 0.2753], ["Si", 0.0027, 0.5, 0.2753], ["Ge", 0.2472, 0.75, 0.2753], ["Si", 0.5027, 0.0, 0.2753], ["Ge", 0.7472, 0.25, 0.2753], ["Si", 0.5027, 0.5, 0.2753], ["Ge", 0.7472, 0.75, 0.2753], ["Si", 0.1223, 0.375, 0.2294], ["Ge", 0.3778, 0.125, 0.2294], ["Si", 0.1223, 0.875, 0.2294], ["Ge", 0.3778, 0.625, 0.2294], ["Si", 0.6223, 0.375, 0.2294], ["Ge", 0.8778, 0.125, 0.2294], ["Si", 0.6223, 0.875, 0.2294], ["Ge", 0.8778, 0.625, 0.2294], ["Si", 0.0027, 0.25, 0.1835], ["Ge", 0.2472, 0.0, 0.1835], ["Si", 0.0027, 0.75, 0.1835], ["Ge", 0.2472, 0.5, 0.1835], ["Si", 0.5027, 0.25, 0.1835], ["Ge", 0.7472, 0.0, 0.1835], ["Si", 0.5027, 0.75, 0.1835], ["Ge", 0.7472, 0.5, 0.1835], ["Si", 0.1223, 0.125, 0.1376], ["Ge", 0.3778, 0.375, 0.1376], ["Si", 0.1223, 0.625, 0.1376], ["Ge", 0.3778, 0.875, 0.1376], ["Si", 0.6223, 0.125, 0.1376], ["Ge", 0.8778, 0.375, 0.1376], ["Si", 0.6223, 0.625, 0.1376], ["Ge", 0.8778, 0.875, 0.1376], ["Si", 0.0045, 0.9948, 0.0899], ["Ge", 0.2492, 0.2479, 0.0946], ["Si", 0.0003, 0.5096, 0.0912], ["Ge", 0.2524, 0.7512, 0.0908], ["Si", 0.4994, 0.0048, 0.0897], ["Ge", 0.7471, 0.248, 0.0924], ["Si", 0.5088, 0.506, 0.0902], ["Ge", 0.7517, 0.7474, 0.0861], ["Si", 0.1334, 0.3841, 0.0534], ["Ge", 0.3791, 0.1411, 0.0446], ["Si", 0.1285, 0.8707, 0.0422], ["Ge", 0.3914, 0.6386, 0.0437], ["Si", 0.638, 0.3826, 0.0461], ["Ge", 0.8842, 0.1339, 0.0457], ["Si", 0.6155, 0.8788, 0.0423], ["Ge", 0.8988, 0.6338, 0.0354], ["Si", 0.0127, 0.2724, 0.0063], ["Ge", 0.2098, 0.049, 0.0021], ["Si", 0.0749, 0.7126, 0.9879], ["Ge", 0.2685, 0.4953, 0.0049], ["Si", 0.4863, 0.2956, 0.0027], ["Ge", 0.7503, 0.006, 0.0012], ["Si", 0.4887, 0.774, 0.9903], ["Ge", 0.8039, 0.461, 0.9955], ["O", 0.7539, 0.9987, 0.823], ["Hf", 0.127, 0.1607, 0.5473], ["O", 0.4118, 0.5723, 0.8748], ["O", 0.5416, 0.4633, 0.5512], ["O", 0.5263, 0.8917, 0.7042], ["O", 0.3972, 0.8624, 0.964], ["N", 0.4526, 0.238, 0.7619], ["Hf", 0.8303, 0.4529, 0.8036], ["Hf", 0.5326, 0.5485, 0.6507], ["O", 0.0718, 0.3991, 0.6835], ["Hf", 0.0513, 0.464, 0.9252], ["Hf", 0.3853, 0.3804, 0.9078], ["Si", 0.0969, 0.0959, 0.7836], ["O", 0.6067, 0.5842, 0.4796], ["O", 0.9665, 0.2265, 0.5598], ["Hf", 0.5116, 0.7333, 0.7352], ["Hf", 0.8062, 0.8064, 0.807], ["Hf", 0.37, 0.3737, 0.7314], ["O", 0.3734, 0.7206, 0.7801], ["O", 0.2103, 0.7494, 0.843], ["Hf", 0.375, 0.1861, 0.8232], ["O", 0.6916, 0.0983, 0.5829], ["Hf", 0.0955, 0.5389, 0.7329], ["O", 0.7019, 0.9173, 0.6438], ["O", 0.2268, 0.0325, 0.5795], ["O", 0.716, 0.2832, 0.5066], ["Hf", 0.5455, 0.8352, 0.6384], ["O", 0.7231, 0.7421, 0.5189], ["O", 0.8875, 0.9261, 0.7604], ["O", 0.4781, 0.5128, 0.7145], ["Hf", 0.8235, 0.0526, 0.6247], ["N", 0.1625, 0.0651, 0.6723], ["O", 0.1694, 0.2575, 0.611], ["Si", 0.7722, 0.6144, 0.7169], ["O", 0.944, 0.8361, 0.8546], ["O", 0.597, 0.1015, 0.4827], ["Hf", 0.9001, 0.209, 0.8656], ["N", 0.6989, 0.0649, 0.7272], ["Hf", 0.3906, 0.3741, 0.5544], ["O", 0.9978, 0.43, 0.7792], ["O", 0.3278, 0.3659, 0.8401], ["O", 0.1734, 0.8056, 0.6841], ["Hf", 0.7532, 0.8881, 0.7095], ["Hf", 0.1672, 0.1882, 0.9164], ["O", 0.8094, 0.3937, 0.8696], ["O", 0.1518, 0.5284, 0.8529], ["Hf", 0.3041, 0.1338, 0.6379], ["O", 0.7668, 0.167, 0.9056], ["O", 0.888, 0.5703, 0.6875], ["O", 0.008, 0.0807, 0.9035], ["Hf", 0.6648, 0.5887, 0.5573], ["O", 0.2697, 0.7501, 0.517], ["O", 0.006, 0.1353, 0.7385], ["O", 0.9057, 0.1948, 0.6508], ["O", 0.8131, 0.9293, 0.9555], ["O", 0.5585, 0.9934, 0.9058], ["N", 0.2511, 0.2641, 0.5171], ["O", 0.8663, 0.6301, 0.8186], ["Hf", 0.3214, 0.8921, 0.5583], ["Hf", 0.5801, 0.9517, 0.8351], ["O", 0.4046, 0.7199, 0.6712], ["O", 0.2136, 0.5835, 0.6761], ["Hf", 0.5324, 0.0783, 0.5579], ["O", 0.7249, 0.4936, 0.9453], ["O", 0.8087, 0.713, 0.5987], ["O", 0.4472, 0.1117, 0.6742], ["O", 0.2546, 0.7354, 0.6036], ["Hf", 0.2875, 0.883, 0.8064], ["O", 0.7373, 0.507, 0.7518], ["N", 0.1508, 0.5847, 0.9707], ["O", 0.4396, 0.8358, 0.8627], ["Hf", 0.2044, 0.4323, 0.633], ["Si", 0.6951, 0.4515, 0.896], ["N", 0.2, 0.2014, 0.7938], ["O", 0.6905, 0.5011, 0.6288], ["O", 0.0272, 0.7516, 0.5528], ["Hf", 0.8275, 0.0976, 0.7729], ["O", 0.8204, 0.263, 0.8031], ["Hf", 0.8652, 0.3441, 0.531], ["N", 0.4273, 0.966, 0.5105], ["Hf", 0.8754, 0.8265, 0.5497], ["Hf", 0.3006, 0.5917, 0.8227], ["O", 0.9702, 0.6001, 0.8991], ["Hf", 0.1433, 0.3625, 0.8179], ["Hf", 0.0578, 0.2184, 0.6791], ["O", 0.9838, 0.0985, 0.8185], ["O", 0.2118, 0.371, 0.9273], ["Si", 0.2594, 0.7154, 0.6577], ["N", 0.3991, 0.404, 0.9774], ["O", 0.058, 0.5404, 0.6055], ["O", 0.4303, 0.2097, 0.5816], ["O", 0.8946, 0.8928, 0.4861], ["N", 0.05, 0.3088, 0.8752], ["N", 0.1539, 0.9585, 0.7699], ["N", 0.8235, 0.498, 0.5583], ["Hf", 0.5928, 0.1728, 0.9065], ["O", 0.6794, 0.8032, 0.8598], ["O", 0.5518, 0.1344, 0.8397], ["Hf", 0.0347, 0.6742, 0.8438], ["O", 0.8259, 0.732, 0.7424], ["O", 0.9173, 0.9751, 0.5798], ["O", 0.0795, 0.0553, 0.4959], ["O", 0.2822, 0.2987, 0.6801], ["N", 0.1148, 0.1791, 0.9817], ["O", 0.9074, 0.9399, 0.6762], ["Hf", 0.5155, 0.082, 0.7317], ["Hf", 0.3788, 0.9731, 0.9104], ["N", 0.4558, 0.9488, 0.5994], ["N", 0.1233, 0.5935, 0.4836], ["O", 0.4433, 0.9812, 0.7852], ["O", 0.6316, 0.8181, 0.7768], ["O", 0.2269, 0.0175, 0.9426], ["O", 0.5485, 0.6828, 0.6013], ["O", 0.5636, 0.2062, 0.9704], ["O", 0.2465, 0.4772, 0.5662], ["N", 0.2431, 0.4747, 0.7668], ["O", 0.6553, 0.5618, 0.8647], ["O", 0.2897, 0.017, 0.8518], ["O", 0.4107, 0.4054, 0.4814], ["O", 0.9613, 0.3973, 0.4812], ["O", 0.5766, 0.3607, 0.8956], ["Hf", 0.8771, 0.561, 0.6191], ["O", 0.3955, 0.4464, 0.6251], ["Hf", 0.0738, 0.9381, 0.7072], ["N", 0.6493, 0.6827, 0.6924], ["Hf", 0.5517, 0.6958, 0.8873], ["Hf", 0.1528, 0.6303, 0.5526], ["O", 0.5633, 0.7035, 0.9517], ["O", 0.0761, 0.6676, 0.7755], ["Hf", 0.9471, 0.9179, 0.9144], ["N", 0.3716, 0.1924, 0.9011], ["N", 0.9381, 0.3744, 0.9722], ["O", 0.0481, 0.8058, 0.9468]]}, "structure_after_r2scan": {"lattice_angstrom": [[11.106, 0.0, 0.0], [0.0, 11.106, 0.0], [0.0, 0.0, 30.257]], "sites_fractional": [["Si", 0.9907, 0.9811, 0.4625], ["Ge", 0.2758, 0.2866, 0.4607], ["Si", 0.0264, 0.5037, 0.4547], ["Ge", 0.2192, 0.712, 0.4602], ["Si", 0.4936, 0.0044, 0.4624], ["Ge", 0.702, 0.2124, 0.4562], ["Si", 0.5053, 0.491, 0.4545], ["Ge", 0.7072, 0.7131, 0.4596], ["Si", 0.1319, 0.3773, 0.4087], ["Ge", 0.3744, 0.1273, 0.4151], ["Si", 0.1161, 0.8664, 0.4156], ["Ge", 0.3785, 0.6236, 0.4139], ["Si", 0.6146, 0.3627, 0.4085], ["Ge", 0.8766, 0.118, 0.4175], ["Si", 0.607, 0.8689, 0.4162], ["Ge", 0.8747, 0.6189, 0.4167], ["Si", 0.0005, 0.2466, 0.3686], ["Ge", 0.2428, 0.9968, 0.3695], ["Si", 0.9963, 0.7462, 0.3681], ["Ge", 0.2521, 0.5031, 0.3648], ["Si", 0.494, 0.2428, 0.3646], ["Ge", 0.7437, 0.9951, 0.3697], ["Si", 0.4979, 0.7484, 0.3668], ["Ge", 0.747, 0.4961, 0.3678], ["Si", 0.1223, 0.125, 0.3212], ["Ge", 0.3778, 0.375, 0.3212], ["Si", 0.1223, 0.625, 0.3212], ["Ge", 0.3778, 0.875, 0.3212], ["Si", 0.6223, 0.125, 0.3212], ["Ge", 0.8778, 0.375, 0.3212], ["Si", 0.6223, 0.625, 0.3212], ["Ge", 0.8778, 0.875, 0.3212], ["Si", 0.0027, 0.0, 0.2753], ["Ge", 0.2472, 0.25, 0.2753], ["Si", 0.0027, 0.5, 0.2753], ["Ge", 0.2472, 0.75, 0.2753], ["Si", 0.5027, 0.0, 0.2753], ["Ge", 0.7472, 0.25, 0.2753], ["Si", 0.5027, 0.5, 0.2753], ["Ge", 0.7472, 0.75, 0.2753], ["Si", 0.1223, 0.375, 0.2294], ["Ge", 0.3778, 0.125, 0.2294], ["Si", 0.1223, 0.875, 0.2294], ["Ge", 0.3778, 0.625, 0.2294], ["Si", 0.6223, 0.375, 0.2294], ["Ge", 0.8778, 0.125, 0.2294], ["Si", 0.6223, 0.875, 0.2294], ["Ge", 0.8778, 0.625, 0.2294], ["Si", 0.0027, 0.25, 0.1835], ["Ge", 0.2472, 0.0, 0.1835], ["Si", 0.0027, 0.75, 0.1835], ["Ge", 0.2472, 0.5, 0.1835], ["Si", 0.5027, 0.25, 0.1835], ["Ge", 0.7472, 0.0, 0.1835], ["Si", 0.5027, 0.75, 0.1835], ["Ge", 0.7472, 0.5, 0.1835], ["Si", 0.1223, 0.125, 0.1376], ["Ge", 0.3778, 0.375, 0.1376], ["Si", 0.1223, 0.625, 0.1376], ["Ge", 0.3778, 0.875, 0.1376], ["Si", 0.6223, 0.125, 0.1376], ["Ge", 0.8778, 0.375, 0.1376], ["Si", 0.6223, 0.625, 0.1376], ["Ge", 0.8778, 0.875, 0.1376], ["Si", 0.003, 0.9925, 0.0901], ["Ge", 0.2488, 0.2472, 0.095], ["Si", 0.0005, 0.5087, 0.0914], ["Ge", 0.2522, 0.751, 0.0914], ["Si", 0.4977, 0.0047, 0.0903], ["Ge", 0.7456, 0.2481, 0.0932], ["Si", 0.5095, 0.5049, 0.0905], ["Ge", 0.7533, 0.7458, 0.0868], ["Si", 0.1321, 0.3821, 0.0538], ["Ge", 0.3766, 0.1385, 0.0443], ["Si", 0.1272, 0.8679, 0.0424], ["Ge", 0.3881, 0.6345, 0.0442], ["Si", 0.635, 0.3789, 0.0461], ["Ge", 0.884, 0.1354, 0.0468], ["Si", 0.6111, 0.8729, 0.0438], ["Ge", 0.8959, 0.6299, 0.035], ["Si", 0.0125, 0.2705, 0.0071], ["Ge", 0.2066, 0.0465, 0.0034], ["Si", 0.0709, 0.7088, 0.9891], ["Ge", 0.2658, 0.4909, 0.0051], ["Si", 0.4841, 0.2913, 0.0032], ["Ge", 0.7566, 0.9934, 0.0064], ["Si", 0.4851, 0.77, 0.9918], ["Ge", 0.8005, 0.4562, 0.9963], ["O", 0.7468, 0.9908, 0.8256], ["Hf", 0.1206, 0.1611, 0.5477], ["O", 0.4027, 0.5645, 0.8753], ["O", 0.5315, 0.4719, 0.5542], ["O", 0.5049, 0.8858, 0.7061], ["O", 0.3932, 0.8608, 0.9672], ["N", 0.4437, 0.2342, 0.7628], ["Hf", 0.8243, 0.4435, 0.8034], ["Hf", 0.5256, 0.5486, 0.6494], ["O", 0.0638, 0.3937, 0.684], ["Hf", 0.0476, 0.4593, 0.9258], ["Hf", 0.3792, 0.3742, 0.9079], ["Si", 0.0878, 0.0842, 0.785], ["O", 0.6041, 0.5822, 0.4805], ["O", 0.9616, 0.2295, 0.5609], ["Hf", 0.5012, 0.7228, 0.7354], ["Hf", 0.797, 0.7958, 0.8089], ["Hf", 0.3664, 0.3705, 0.7301], ["O", 0.3683, 0.7135, 0.7828], ["O", 0.202, 0.7414, 0.8453], ["Hf", 0.3675, 0.1782, 0.8233], ["O", 0.6879, 0.0908, 0.5843], ["Hf", 0.0893, 0.5317, 0.7333], ["O", 0.6907, 0.9158, 0.647], ["O", 0.2212, 0.0318, 0.5789], ["O", 0.7089, 0.2855, 0.5076], ["Hf", 0.5335, 0.8383, 0.64], ["O", 0.7199, 0.744, 0.518], ["O", 0.8753, 0.9176, 0.7625], ["O", 0.4722, 0.5168, 0.7154], ["Hf", 0.8188, 0.0434, 0.6269], ["N", 0.1601, 0.0596, 0.673], ["O", 0.1645, 0.2523, 0.6116], ["Si", 0.7661, 0.6076, 0.7174], ["O", 0.9355, 0.8279, 0.856], ["O", 0.5995, 0.0984, 0.4827], ["Hf", 0.8931, 0.2011, 0.8667], ["N", 0.6863, 0.0533, 0.7303], ["Hf", 0.3858, 0.3741, 0.5549], ["O", 0.9915, 0.421, 0.7793], ["O", 0.318, 0.3577, 0.8407], ["O", 0.1688, 0.8005, 0.6849], ["Hf", 0.7452, 0.8767, 0.7118], ["Hf", 0.1629, 0.1805, 0.9168], ["O", 0.802, 0.3862, 0.8702], ["O", 0.1422, 0.5185, 0.8545], ["Hf", 0.2992, 0.1287, 0.6372], ["O", 0.7617, 0.1573, 0.9072], ["O", 0.8834, 0.5687, 0.6878], ["O", 0.0031, 0.0716, 0.905], ["Hf", 0.6595, 0.5937, 0.557], ["O", 0.2679, 0.7492, 0.5172], ["O", 0.0011, 0.1241, 0.7394], ["O", 0.9012, 0.1838, 0.6537], ["O", 0.8064, 0.9257, 0.9578], ["O", 0.5528, 0.9867, 0.9065], ["N", 0.2461, 0.2638, 0.5178], ["O", 0.862, 0.6186, 0.8204], ["Hf", 0.3174, 0.8937, 0.557], ["Hf", 0.5726, 0.9451, 0.8351], ["O", 0.3975, 0.7135, 0.671], ["O", 0.2066, 0.5785, 0.6765], ["Hf", 0.5309, 0.0793, 0.558], ["O", 0.7196, 0.4859, 0.9463], ["O", 0.8018, 0.7152, 0.5981], ["O", 0.4433, 0.1124, 0.6741], ["O", 0.2487, 0.7326, 0.6041], ["Hf", 0.2784, 0.875, 0.8086], ["O", 0.7321, 0.4979, 0.7517], ["N", 0.1477, 0.5813, 0.9717], ["O", 0.432, 0.8292, 0.8641], ["Hf", 0.1957, 0.4279, 0.6333], ["Si", 0.6889, 0.4449, 0.8969], ["N", 0.1911, 0.1891, 0.7969], ["O", 0.6861, 0.5045, 0.6302], ["O", 0.022, 0.7474, 0.5531], ["Hf", 0.8176, 0.0882, 0.7743], ["O", 0.8153, 0.2544, 0.8041], ["Hf", 0.8595, 0.3455, 0.5315], ["N", 0.4259, 0.9679, 0.5105], ["Hf", 0.8732, 0.8267, 0.5488], ["Hf", 0.2901, 0.5833, 0.8233], ["O", 0.9639, 0.5959, 0.902], ["Hf", 0.1354, 0.3522, 0.8183], ["Hf", 0.0545, 0.2124, 0.6805], ["O", 0.9755, 0.0883, 0.8201], ["O", 0.207, 0.3631, 0.9284], ["Si", 0.2526, 0.7101, 0.6577], ["N", 0.3957, 0.399, 0.9778], ["O", 0.052, 0.539, 0.6057], ["O", 0.4292, 0.2104, 0.5814], ["O", 0.8931, 0.8938, 0.4861], ["N", 0.0431, 0.301, 0.8765], ["N", 0.1448, 0.9474, 0.7712], ["N", 0.8148, 0.4979, 0.5594], ["Hf", 0.5874, 0.1655, 0.9071], ["O", 0.6695, 0.7945, 0.8606], ["O", 0.545, 0.1273, 0.8404], ["Hf", 0.0276, 0.667, 0.8459], ["O", 0.8202, 0.721, 0.7455], ["O", 0.915, 0.9708, 0.5818], ["O", 0.0757, 0.0543, 0.4966], ["O", 0.272, 0.2925, 0.6815], ["N", 0.1126, 0.1755, 0.9825], ["O", 0.9003, 0.9291, 0.678], ["Hf", 0.504, 0.0745, 0.7321], ["Hf", 0.3729, 0.9664, 0.9116], ["N", 0.4478, 0.9523, 0.5997], ["N", 0.1224, 0.5918, 0.4841], ["O", 0.43, 0.9807, 0.7873], ["O", 0.6226, 0.8126, 0.7774], ["O", 0.2224, 0.0113, 0.9445], ["O", 0.5445, 0.6873, 0.6023], ["O", 0.5595, 0.1995, 0.9711], ["O", 0.2415, 0.4754, 0.5676], ["N", 0.2372, 0.4643, 0.7671], ["O", 0.6473, 0.5559, 0.8663], ["O", 0.2776, 0.0061, 0.8546], ["O", 0.4099, 0.4039, 0.4827], ["O", 0.9578, 0.4004, 0.4828], ["O", 0.5708, 0.3536, 0.8971], ["Hf", 0.8711, 0.5645, 0.6191], ["O", 0.3882, 0.441, 0.6276], ["Hf", 0.0689, 0.933, 0.7072], ["N", 0.6458, 0.6835, 0.6939], ["Hf", 0.5419, 0.6886, 0.8884], ["Hf", 0.1498, 0.6285, 0.5531], ["O", 0.555, 0.6966, 0.9528], ["O", 0.0755, 0.6562, 0.7777], ["Hf", 0.9388, 0.9114, 0.9151], ["N", 0.3675, 0.1848, 0.902], ["N", 0.9348, 0.3698, 0.9732], ["O", 0.0402, 0.8017, 0.9481]]}, "definitions": "The barrier for holes is the channel's valence edge less the insulator's, and that for electrons is the insulator's conduction edge less the channel's. By our own rule, the glass's valence edge passes over one filled level for every 20 anions, which in oxides usually puts it 0.2 to 0.7 eV under the highest, and with nitrogen can put it further. Its conduction edge passes over up to as many empty levels that are spread over fewer than ten atoms.", "run_times": ["r²SCAN and HSE06 on the channel's crystal in our DFT code (8 atoms): 40 s on 16 vCPUs (AMD EPYC).", "melt, quench and vibrations of the glass with PET-MAD, 6 runs (107 atoms): 871 to 2,624 s each on 4 vCPUs (AMD EPYC, Intel Xeon).", "r²SCAN relaxation of the glass in our DFT code, 6 runs (107 atoms): 244 to 1,054 s each on 16 vCPUs (AMD EPYC, Intel Xeon).", "levels of the glass in our DFT code, once with HSE06 and twice with dielectric-dependent PBE0, 6 runs (107 atoms): 476 to 722 s each on 16 vCPUs (AMD EPYC, Intel Xeon).", "melt and quench of the insulator on the channel with PET-MAD, 10 runs (221 atoms): 523 to 1,622 s each on 16 vCPUs (AMD EPYC, Intel Xeon).", "r²SCAN relaxation of the stack in our DFT code, 10 runs (221 atoms): 189 to 489 s each on 16 vCPUs (AMD EPYC)."]}